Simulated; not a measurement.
{"formula": "C2PN3Cl4", "space_group": "Cmcm", "property": "Bader charges", "method": {"name": "r²SCAN+rVV10, with Bader's analysis of the density", "program": "our DFT code", "known_error": "In our tests on over 100 crystals, our DFT code's and VASP's mean charges of an element differed by 0.01 e in the median, and by about 0.3 e at most, in perchlorates, where our DFT code's match a calculation with all the electrons."}, "notes": ["Sites are numbered by element in the order of the structure's list, and are given only where an element's atoms differ by 0.05 e or more.", "A Bader charge is not an oxidation state: in a salt it's usually smaller, and in an alloy it also counts how the atoms share the space.", "Our own script averages the atoms' charges, and gives any maximum of the density on a bond between two like atoms of a non-metal or metalloid to those atoms.", "The remaining notes are on the crystal's structure and ground state.", "In a crystal of molecules, the gap in r²SCAN+rVV10 was typically 35 to 45% narrower than by G₀W₀ in our tests."], "structure": {"cell": {"a": 6.929, "b": 12.792, "c": 8.566}, "sites": [["C", "8f", 0, 0.2202, 0.1181], ["P", "4c", 0, 0.0486, 0.25], ["N", "4c", 0, 0.2754, 0.25], ["N", "8f", 0, 0.1195, 0.0938], ["Cl", "8f", 0, 0.298, 0.5488], ["Cl", "8g", 0.2263, 0.9547, 0.25]], "relaxed_in": "r²SCAN+rVV10", "starting_structure": "a calculated one from the Materials Project"}, "values": {"mean_charges_e": {"C": 1.41, "P": 3.31, "N": -1.52, "Cl": -0.39}, "charges_of_unlike_sites_e": {"N1": -1.23, "N2": -1.66, "Cl1": -0.19, "Cl2": -0.59}, "mean_basin_volumes_Å3": {"C": 5.6, "P": 4.7, "N": 16.1, "Cl": 30.8}}, "ground_state": {"method": "r²SCAN+rVV10", "program": "our DFT code", "energy_above_hull_meV_per_atom": 161, "magnetic_order": "none"}, "run_times": {"this_property": ["Our DFT code, r²SCAN+rVV10 single point with Bader charges (20 atoms, 120 k-points): 11 s on 16 vCPUs (Intel Xeon)."]}}